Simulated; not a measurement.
{"material": "amorphous Ta₇₄Al₁₆Zr₁₀ oxide", "nominal_atomic_percent": {"Al": 4.86, "O": 69.6, "Ta": 22.49, "Zr": 3.04}, "how_its_cells_were_made": "The learned potential PET-MAD-S 1.6 cooled 6 melts of about 102 atoms (starting temperature 4100 to 4500 K) at 91 to 99 K/ps, with its pressure corrected to DFT's, to 45% of their starting temperature, and then to 300 K in a few ps. VASP, in r²SCAN+rVV10 without spin, then relaxed each glass's atoms and volume at 0 K. Springs kept the hot anions from pairing. So fast a quench leaves more disorder than a real glass has, and the composition may really crystallise or unmix.", "cell": "Number 5 of 6. One cell's values scatter about the glass's.", "atoms_in_the_cell": {"Al": 5, "O": 71, "Ta": 23, "Zr": 3}, "structure": {"method": "A learned potential's quench, last relaxed in r²SCAN+rVV10 by our DFT code.", "cubic_cell_side_angstrom": 11.092, "positions_angstrom": {"Al": [[0.34, 1.91, 2.88], [7.01, 5.59, 0.94], [7.97, 9.07, 4.83], [10.85, 0.82, 0.4], [6.29, 3.37, 8.4]], "O": [[8.74, 8.64, 9.76], [3.39, 2.75, 10.82], [1.22, 1.6, 10.88], [9.95, 0.79, 6.39], [7.23, 4.9, 8.36], [4.81, 6.03, 2.38], [5.85, 10.09, 7.26], [2.48, 2.4, 4.68], [0.12, 10.2, 11.03], [3.62, 7.24, 10.12], [1.99, 5.46, 8.36], [6.54, 10.69, 0.21], [4.89, 4.47, 9.11], [8.56, 4.85, 5.71], [6.74, 2.38, 9.78], [10.49, 2.55, 1.37], [2.08, 0.17, 6.41], [0.86, 4.06, 6.43], [10.18, 6.95, 6.83], [5.94, 8.48, 9.27], [4.24, 6.47, 7.69], [0.95, 7.76, 9.41], [5.6, 3.19, 4.0], [8.56, 7.43, 4.77], [7.54, 7.21, 7.76], [7.76, 11.03, 8.76], [9.1, 10.09, 3.96], [2.17, 7.25, 1.74], [6.18, 5.67, 4.71], [6.29, 9.02, 4.26], [2.54, 2.95, 8.29], [0.86, 6.1, 4.46], [10.64, 7.63, 0.73], [3.32, 9.13, 8.17], [7.33, 6.52, 2.37], [5.1, 3.43, 6.95], [4.48, 8.73, 1.9], [4.38, 1.02, 5.77], [6.11, 4.09, 1.13], [0.51, 4.98, 1.52], [0.12, 9.58, 5.69], [3.34, 4.85, 5.78], [11.06, 3.45, 3.73], [7.81, 1.78, 1.3], [5.17, 1.56, 1.69], [9.45, 0.98, 10.48], [3.76, 7.37, 4.42], [0.06, 1.92, 8.16], [9.96, 4.65, 8.3], [0.75, 3.97, 10.19], [9.81, 5.87, 2.97], [0.61, 0.86, 4.37], [1.91, 10.07, 3.57], [10.85, 0.28, 2.16], [10.63, 9.81, 8.37], [3.45, 10.95, 10.96], [8.16, 3.91, 3.06], [7.13, 2.3, 7.13], [3.04, 5.07, 0.59], [8.65, 4.92, 0.54], [1.66, 0.14, 8.79], [4.29, 0.88, 8.51], [1.88, 2.37, 2.15], [0.03, 8.25, 3.53], [1.79, 7.59, 6.66], [4.24, 10.95, 3.3], [5.86, 6.42, 11.03], [7.07, 0.93, 5.02], [2.84, 4.71, 3.36], [8.14, 9.55, 6.54], [3.71, 9.79, 5.44]], "Ta": [[3.57, 4.48, 7.7], [4.32, 5.62, 4.18], [4.52, 9.06, 3.85], [3.82, 6.68, 0.88], [9.72, 4.22, 1.87], [1.86, 3.44, 0.6], [5.79, 2.2, 5.59], [8.75, 5.66, 7.32], [7.41, 9.1, 8.4], [7.96, 5.86, 3.97], [7.62, 0.99, 10.59], [0.32, 7.59, 5.59], [10.96, 10.23, 3.74], [4.1, 10.56, 7.25], [6.48, 2.73, 2.23], [0.37, 6.84, 2.17], [2.85, 1.21, 9.8], [0.36, 0.06, 7.36], [0.56, 3.68, 8.33], [1.53, 4.09, 4.66], [2.65, 0.46, 4.58], [10.61, 8.79, 10.11], [2.57, 7.39, 8.49]], "Zr": [[5.82, 6.44, 9.0], [8.1, 0.54, 6.74], [4.81, 10.71, 1.21]]}}, "density": {"method": "The volume that VASP's r²SCAN+rVV10 gave after the learned potential's quench.", "known_error": "It was 4% from the measured density (root mean square) in 45 oxide glasses and dense films.", "g_per_cm3": 6.94}, "thermal_conductivity": {"method": "Calculated by the harmonic theory of Allen and Feldman, in r²SCAN+rVV10 without spin, by our plane-wave PAW DFT code. That relaxed the cell's atoms again at its volume, to 0.003 eV/Å, and found its force constants by perturbation theory, at 500 eV and Γ. They were interpolated to 4×4×4 wavevectors, with the long-ranged forces of the Born charges. A mode's diffusivity sums its couplings to the others by the heat flux, and we gave that sum's delta function a Gaussian's standard deviation of 1.1 meV, which is four spacings of the lower half of the modes. The modes have Bose–Einstein statistics, and the structure is frozen at every temperature. Anharmonicity, the long free paths of sound waves, any electrons' heat and a film's interfaces are left out.", "known_error": "It usually reads low, and it failed its check on films. For about 55 bulk oxide glasses at room temperature, it gave a median 0.8 of the measured value, and 0.65 to 1.1 for eight in ten. About a quarter of those were measured as diffusivities, which we multiplied by our own heat capacities. For 19 oxide and nitride films the median was 0.8 too, but that range was 0.5 to 1.6, and it predicted the changes between one laboratory's films no better than assuming none. In–Zn and In–Ga–Zn oxides read 0.45 to 0.75, and no oxide of Hf or Zr could be checked. Other temperatures are nearly unchecked, and the cold values can be much lower still, as Si₃N₄'s was at 100 K.", "cautions": ["Some of these results are doubtful; see the notes after them."], "at_300_k_w_per_m_k": 0.681, "along_x_y_and_z_at_300_k_w_per_m_k": [0.671, 0.706, 0.667], "by_temperature_w_per_m_k": {"100 K": 0.343, "150 K": 0.467, "200 K": 0.559, "250 K": 0.629, "300 K": 0.681, "400 K": 0.751, "500 K": 0.793, "600 K": 0.819}, "notes_on_the_results": {"cautions": ["In this cell, some interpolated modes away from Γ are imaginary, and are left out."]}}, "dielectric_response": {"method": "Perturbation theory in r²SCAN+rVV10 by our DFT code, on a shifted 2×2×2 mesh, with the ions' part from the harmonic modes at Γ. One soft mode can dominate that part in a cell.", "known_error": "These weren't themselves checked against measurements. In 356 oxide cells both constants were a median 2% above those of a method in VASP, whose static constant erred by about 25% against measured oxides. That one was 1.6 to 1.8 times too high for five of nine films with much La or Zr, and only 0.4 to 0.6 of the four highest measured constants, those of Nb₂O₅, SrTa₂O₆, LaLuO₃ and a bismuth borate.", "electronic_dielectric_constant": 4.1, "static_dielectric_constant": 18.9, "mean_born_charges_e": {"Al": 3.32, "O": -2.39, "Ta": 6.01, "Zr": 4.95}}, "run_times": ["r²SCAN+rVV10 relaxation, perturbation theory with a field and Allen–Feldman sums in our DFT code (102 atoms): 603 s on 16 vCPUs (AMD EPYC)."]}